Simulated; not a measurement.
{"formula": "ZnAs2", "space_group": "P2_1/c", "property": "point defect", "of": {"defect": "C on As's site", "site": ["As", "4e", 0.067, 0.7442, 0.8924]}, "method": {"name": "HSE06 supercell at one k-point, with the atoms held where r²SCAN left them after a search in PBEsol, and corrected for its size", "program": "VASP 6.6.1, with our DFT code for the band gap and the permittivities, and pydefect 0.10.1 for the correction", "known_error": "Only two deep acceptors' levels were checked, which were 0.06 and 0.13 eV deeper than measured."}, "notes": ["Only the nearest neighbours are listed, so longer bonds may be left out."], "caution": "Some of these results are doubtful; see the notes after them.", "structure": {"cell": {"a": 9.274, "b": 7.69, "c": 8.015, "beta": 102.48}, "sites": [["Zn", "4e", 0.0817, 0.2493, 0.3946], ["Zn", "4e", 0.3888, 0.6002, 0.2232], ["As", "4e", 0.067, 0.7442, 0.8924], ["As", "4e", 0.2377, 0.5127, 0.4329], ["As", "4e", 0.2434, 0.5082, 0.9364], ["As", "4e", 0.3852, 0.5759, 0.7194]], "relaxed_in": "r²SCAN", "starting_structure": "a measured one from the Crystallography Open Database"}, "values": {"host_band_gap_eV": 0.91, "stable_charges": [0, -1], "transition_levels": [{"charges": "0/-1", "above_valence_band_eV": null, "below_conduction_band_eV": null}]}, "ground_state": {"method": "r²SCAN", "program": "our DFT code", "energy_above_hull_meV_per_atom": 0, "magnetic_order": "none"}, "notes_on_the_results": {"notes": ["Charges from +1 to −1 were calculated, in a supercell of 48 atoms whose images lie 10.9 Å apart. There, at one mean-value k-point, away from Γ, VASP relaxed nine defect structures with PBEsol, and then, with r²SCAN, the best at each charge that the defect held. A relaxation stops, often at its first step in the second functional, once it is predicted to gain under 4 meV more in the first or 8 meV in the second, and that gain is counted. One that runs out of steps may have up to 50 meV left. The size correction (after Kumagai and Oba) uses a static permittivity of 11.2 to 12.5 by axis, from our DFT code's perturbation theory with r²SCAN. That functional gives this crystal a direct gap of only 0.52 eV, so the permittivity is a rough one, from a coarse k-mesh that avoids the points of high symmetry. Of three sites it is on the one that is lowest at a charge of −1, by 0.42 and 0.51 eV in PBEsol. Its other charges were started only there, and on another site its levels may differ. Of the four sites that As has, only three were calculated.", "VASP then ran HSE06 on three of the defect's structures and on the perfect cell, with the atoms held. Those are the states that were stable in r²SCAN or might become so, and the hybrid hasn't tested any other charge. The valence-band top is the perfect cell's highest level, moved by r²SCAN's step from its k-point to the true top, and the gap of 0.9 eV is HSE06's by our DFT code.", "A carrier is widely spread in the hybrid. In so small a cell its exchange with itself and the size correction then make its level too deep, so that isn't settled. In our tests such acceptors came out 0.15 to 0.35 eV deeper than measured.", "As the Fermi level rises through the gap, the defect's charge goes from 0 to −1. (0/−1) isn't settled, and came out 0.23 eV above the valence-band top and 0.68 eV below the conduction-band bottom. No positive state was found to be stable in the gap (though the crossing (+1/0) lies only 0.01 eV inside the valence band).", "Counting from the valence-band top, the study from r²SCAN's energies, in the same gap, has (0/−1) at 0.07 eV.", "At a charge of −1, it has 2 As at 1.98 Å and 2 Zn at 2.02 Å, where As had 2 Zn at 2.41 Å and 2 As at 2.42 Å. At a charge of 0, with one unpaired electron and 46% of the atoms' spin on six As and one C, it has 2 As at 1.98 Å and 2 Zn at 2.03 Å, where As had 2 Zn at 2.41 Å and 2 As at 2.42 Å.", "At a charge of 0 a carrier has a wide orbital, which in so small a cell gains up to 0.12 eV too much by exchange with itself, so it may be bound that much less.", "The remaining notes are on the crystal's structure and ground state.", "At its size, the gap in r²SCAN is typically 20 to 40% too narrow, by our tests, and can be under half the real one."]}, "run_times": {"this_property": ["Our DFT code, r²SCAN single point (24 atoms, 3×3×3 k-mesh): 22 s on 4 vCPUs (AMD EPYC).", "Our DFT code, HSE06 single point with band energies (24 atoms, 30 k-points, bands at 2 k-points): 3.9 min on 32 vCPUs (AMD EPYC).", "Our DFT code, r²SCAN single point with band energies (24 atoms, 36 k-points, bands at 4 k-points): 10 s on 16 vCPUs (AMD EPYC).", "Our DFT code, r²SCAN DFPT permittivity and Born charges with their ground state (24 atoms, 18 k-points): 9.9 min on 16 vCPUs (AMD EPYC).", "Our DFT code, r²SCAN DFPT Γ-point phonons with their ground state (24 atoms, 18 k-points): 60 min on 16 vCPUs (AMD EPYC).", "pydefect, finite-size charge corrections, 11 runs: 2 to 3 s each on 4 vCPUs (AMD EPYC), summing to 25 s.", "Its runs, timed or not, include those on the perfect crystal, and the semilocal search for the defect's structures."]}}